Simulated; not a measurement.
{"material": "amorphous Sb₃₂As₂₁Te₄₇", "nominal_atomic_percent": {"As": 21.0, "Sb": 32.0, "Te": 47.0}, "how_its_cells_were_made": "A learned potential (a NEP) cooled 6 melts of about 100 atoms (starting temperature 1200 K) at 0.7 to 2.1 K/ps, under 0.3 GPa, and another, PET-MAD, annealed them. VASP, in r²SCAN+rVV10 without spin, then relaxed each glass's atoms and volume at 0 K. The melts were cooled under a load, which was chosen to bring six trial glasses near their measured densities. So fast a quench leaves more disorder than a real glass has, and the composition may really crystallise or unmix.", "remarks": ["Some of these results are doubtful; see the notes after them."], "cell": "Number 4 of 5. One cell's values scatter about the glass's.", "atoms_in_the_cell": {"As": 21, "Sb": 31, "Te": 46}, "structure": {"method": "A learned potential's quench, last relaxed in r²SCAN+rVV10 by our DFT code.", "cubic_cell_side_angstrom": 14.727, "positions_angstrom": {"As": [[11.69, 0.53, 9.96], [12.74, 4.4, 12.51], [13.78, 5.11, 1.26], [6.66, 6.68, 7.39], [14.43, 6.24, 12.43], [14.31, 9.8, 10.55], [4.75, 5.9, 0.56], [8.43, 12.18, 6.96], [1.42, 8.61, 11.83], [1.44, 4.7, 13.33], [8.06, 8.92, 5.59], [8.87, 14.33, 5.71], [8.11, 6.96, 4.1], [8.19, 1.76, 8.08], [14.22, 3.41, 14.24], [0.84, 0.22, 1.91], [7.17, 5.66, 1.04], [7.69, 0.0, 9.75], [7.41, 7.98, 1.95], [0.88, 14.58, 14.19], [14.1, 7.25, 14.71]], "Sb": [[10.18, 4.43, 2.55], [7.83, 5.73, 13.14], [8.2, 7.63, 10.06], [0.07, 2.45, 3.23], [0.85, 4.9, 9.22], [0.72, 9.12, 8.0], [4.34, 10.46, 1.01], [4.41, 14.05, 12.01], [13.73, 13.61, 3.35], [11.39, 2.18, 7.82], [9.94, 5.81, 6.29], [11.28, 8.64, 13.31], [11.53, 0.9, 3.33], [5.76, 2.47, 6.99], [7.44, 13.62, 0.05], [13.69, 12.31, 12.09], [8.24, 3.54, 10.07], [12.4, 7.87, 10.66], [0.38, 9.64, 3.35], [0.77, 11.86, 14.44], [6.96, 1.34, 2.72], [4.77, 8.67, 7.57], [13.91, 1.72, 11.06], [5.31, 9.65, 13.01], [4.3, 3.23, 14.7], [3.31, 14.66, 3.18], [0.37, 5.93, 5.31], [4.85, 8.13, 2.76], [11.59, 8.32, 5.93], [13.93, 13.78, 8.17], [1.3, 12.63, 6.17]], "Te": [[3.98, 1.14, 8.71], [10.86, 11.54, 12.46], [11.94, 4.28, 4.9], [13.16, 11.62, 1.49], [13.05, 0.11, 13.56], [10.34, 9.12, 9.03], [13.05, 7.56, 3.54], [5.93, 5.72, 5.05], [2.9, 10.85, 11.98], [2.15, 8.12, 5.24], [10.81, 5.7, 13.93], [5.7, 4.89, 9.03], [6.47, 9.86, 9.46], [9.66, 12.95, 9.18], [10.88, 2.33, 0.84], [9.78, 1.18, 11.62], [14.28, 2.42, 8.06], [9.89, 9.91, 4.07], [10.49, 5.09, 9.15], [1.77, 1.33, 5.19], [5.74, 10.05, 4.97], [1.5, 4.75, 2.25], [4.62, 3.06, 2.78], [4.32, 14.5, 0.02], [2.56, 7.47, 9.74], [2.24, 3.3, 11.26], [2.78, 11.85, 3.69], [5.5, 1.89, 11.21], [12.45, 11.56, 8.85], [2.59, 4.77, 7.07], [6.17, 13.14, 7.98], [2.62, 11.34, 8.3], [6.63, 11.78, 2.08], [9.49, 13.62, 3.21], [4.86, 6.72, 12.77], [8.63, 2.86, 4.35], [5.93, 0.03, 5.09], [13.55, 6.66, 7.64], [6.77, 12.5, 12.28], [13.85, 10.8, 5.69], [1.75, 7.89, 0.81], [11.55, 14.44, 6.23], [0.9, 14.2, 10.47], [9.56, 11.61, 0.2], [8.47, 8.67, 12.8], [6.93, 2.72, 13.83]]}}, "density": {"method": "The volume that VASP's r²SCAN+rVV10 gave after the learned potential's quench.", "known_error": "It was about 4% under the measured density in 32 chalcogenide glasses and films.", "g_per_cm3": 5.83}, "thermal_conductivity": {"method": "Calculated by the harmonic theory of Allen and Feldman, in r²SCAN+rVV10 without spin, by our plane-wave PAW DFT code. That relaxed the cell's atoms again at its volume, to 0.003 eV/Å, and found its force constants by perturbation theory, at 300 eV and Γ. They were interpolated to 4×4×4 wavevectors. The long-ranged forces of the Born charges are left out in this cell, where the filled and empty levels at that k-point, which may be a defect's, lie within 0.5 eV, and the levels there are smeared by 0.05 eV. A mode's diffusivity sums its couplings to the others by the heat flux, and we gave that sum's delta function a Gaussian's standard deviation of 0.3 meV, which is four spacings of the lower half of the modes. The modes have Bose–Einstein statistics, and the structure is frozen at every temperature. Anharmonicity, the long free paths of sound waves, any electrons' heat and a film's interfaces are left out.", "known_error": "It usually reads low, and it failed its check on changes. For about 35 chalcogenide glasses and films at room temperature, it gave a median of about 0.75 of the measured value, and 0.6 to 1.15 for eight in ten. Most bulk selenides read about 0.7, as did Ge₂Sb₂Te₅, the best-measured film, while one laboratory's films and two Te-rich glasses mostly read high. It followed the changes among bulk Ge–Ga–Se glasses, but among like tellurides it did worse than assuming none. Other temperatures are unchecked, and many such glasses soften or crystallise below 600 K.", "cautions": ["Some of these results are doubtful; see the notes after them."], "at_300_k_w_per_m_k": 0.16, "along_x_y_and_z_at_300_k_w_per_m_k": [0.159, 0.163, 0.156], "by_temperature_w_per_m_k": {"100 K": 0.15, "150 K": 0.156, "200 K": 0.158, "250 K": 0.159, "300 K": 0.16, "400 K": 0.16, "500 K": 0.16, "600 K": 0.161}, "notes_on_the_results": {"cautions": ["In this cell, some interpolated modes away from Γ are imaginary, and are left out."]}}, "notes_on_the_results": {"remarks": ["2 of the 6 melts showed Bragg peaks at first, and ended amorphous only when cooled again, faster.", "1 of the 6 melts ended with crystallites or stacked layers, and is left out."]}, "run_times": ["r²SCAN+rVV10 relaxation, perturbation theory and Allen–Feldman sums in our DFT code (98 atoms): 1,066 s on 16 vCPUs (AMD EPYC)."]}